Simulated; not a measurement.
{"formula": "Nb12In3Si", "space_group": "Pmmm", "property": "relaxed structure and formation energy", "method": {"name": "r²SCAN", "program": "dft", "known_error": "On alloys and other crystals with few anions or none in our tests, it missed measured formation enthalpies by 0.05 eV per atom and volumes by 1.5% on average. Its competing phases and elements may have used any of our builds. Put on one zero, their energies agreed within 0.13 meV per atom in nine of ten, but about one magnetic run in fifty ended in another state."}, "notes": ["A learned potential took the relaxation's first steps, and DFT finished it. No distortion of lower symmetry was looked for, except any that an order of spins or orbitals brings, so the crystal may be unstable against one.", "The hull is built from a list of measured and predicted phases of these elements, in the same method. Most of those were relaxed by a learned potential and then loosely by DFT, which in a few left the potential's cell as it was.", "In our tests the cohesive energies of 22 transition metals missed by 0.4 eV per atom on average, and a compound carries its elements' errors in proportion.", "The states at the Fermi level are averaged over about 0.1 eV.", "A label such as Nb1 counts that element's sites, in the structure's order.", "The formation energy is relative to bcc Nb, tetragonal In and diamond Si.", "Our list of phases has no other structure of this formula, so none was compared."], "structure": {"cell": {"a": 5.244, "b": 5.258, "c": 10.554}, "sites": [["Nb", "2i", 0.2452, 0, 0], ["Nb", "2j", 0.262, 0, 0.5], ["Nb", "2r", 0, 0.5, 0.1266], ["Nb", "2r", 0, 0.5, 0.3809], ["Nb", "4v", 0.5, 0.2584, 0.2629], ["In", "1f", 0.5, 0.5, 0], ["In", "2q", 0, 0, 0.2507], ["Si", "1h", 0.5, 0.5, 0.5]], "relaxed_in": "r²SCAN", "before_relaxation": {"source": "a guess, made by putting other elements into a structure that a learned potential had relaxed, and scaling its cell", "space_group": "Pmmm", "cell": {"a": 5.276, "b": 5.276, "c": 10.554}, "sites": [["Nb", "2i", 0.2473, 0, 0], ["Nb", "2j", 0.2537, 0, 0.5], ["Nb", "2r", 0, 0.5, 0.1255], ["Nb", "2r", 0, 0.5, 0.3766], ["Nb", "4v", 0.5, 0.2521, 0.2548], ["In", "1f", 0.5, 0.5, 0], ["In", "2q", 0, 0, 0.2508], ["Si", "1h", 0.5, 0.5, 0.5]]}}, "values": {"formation_energy_eV_per_atom": -0.132, "energy_above_hull_meV_per_atom": 55, "cohesive_energy_eV_per_atom": 5.7, "band_gap_eV": 0.0, "states_at_fermi_level_per_eV_per_atom": 1.36, "unenhanced_sommerfeld_coefficient_mJ_per_K2_per_mol_of_atoms": 3.2, "density_g_per_cm3": 8.49, "volume_Å3_per_atom": 18.19, "magnetic_order": "none", "dimensions_of_bonding": 3, "is_polar": false, "nearest_neighbours_Å": {"Nb–Nb": 2.5, "Nb–Si": 2.81, "Nb–In": 2.94}, "neighbours": {"Nb1": "10 Nb (2 at 2.57 to 2.67 and 8 at 3.22 to 3.37 Å) and 4 In (2 at 2.94 and 2 at 2.95 Å)", "Nb2 and Nb4": "10 Nb (2 at 2.50 to 2.75 and 8 at 3.11 to 3.22 Å), 2 Si at 2.91 Å and 2 In at 2.97 Å", "Nb3": "10 Nb (2 at 2.67 to 2.68 and 8 at 3.22 to 3.25 Å) and 4 In at 2.94 Å", "Nb5": "10 Nb (2 at 2.54 to 2.72 and 8 at 3.11 to 3.37 Å), 1 Si at 2.81 Å and 3 In (2 at 2.96 and 1 at 3.05 Å)", "In1": "12 Nb (4 at 2.94, 4 at 2.95 and 4 at 3.05 Å) [distorted icosahedron]", "In2": "12 Nb (4 at 2.94, 4 at 2.96 and 4 at 2.97 Å) [icosahedron]", "Si": "12 Nb (4 at 2.81 and 8 at 2.91 Å) [distorted icosahedron]"}, "lowest_mixture_of_other_formulas": [{"formula": "Nb3In", "space_group": "P4/mmm", "share_of_atoms": 0.75, "formation_energy_eV_per_atom": -0.085, "structure_is_from": "Alexandria"}, {"formula": "Nb5Si3", "space_group": "I4/mcm", "share_of_atoms": 0.167, "formation_energy_eV_per_atom": -0.738, "structure_is_from": "the Materials Project"}, {"formula": "Nb", "share_of_atoms": 0.083}], "energy_above_that_mixture_meV_per_atom": 55}, "notes_on_the_results": {"notes": ["No lower state came from starting with parallel or opposed spins."]}, "run_times": {"relaxation_and_ground_state": ["The learned potential PET-MAD, first guess at the structure, which DFT may not use (16 atoms): 17 s on 4 vCPUs (AMD EPYC).", "r²SCAN single point, 2 runs (16 atoms): 15 s (36 k-points, spin-polarised) and 29 s (144 k-points, light settings) on 4 vCPUs.", "r²SCAN single point, 13 runs (16 atoms): from 7 s (144 k-points, spin-polarised, light settings) to 26 s (294 k-points) on 16 vCPUs, summing to 3.4 min.", "r²SCAN relaxation (16 atoms, 144 k-points, 6 steps): 53 s on 16 vCPUs (Intel Xeon).", "r²SCAN single point with band energies (16 atoms, 168 k-points, bands at 162 k-points): 27 s on 16 vCPUs (Intel Xeon).", "Together these used 80 vCPU-minutes."]}}